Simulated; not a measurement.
{"step": "NH3* + Br* → NH2* + HBr*", "face": "C54-TiSi₂(131)", "about": "Part of a network of reactions for the thermal atomic layer deposition of TiSi2 on itself. The slab was cut from the crystal at rev-vdW-DF2's lattice (a = 4.805, b = 8.267, c = 8.541 Å), and is 7.5 Å thick, with its lowest 50% of atoms held and Si and Ti outermost. In rev-vdW-DF2 its surface energy is 10% above that of the lowest face that was tried, (111), at chemical potentials midway between those of the film's equilibria with its two neighbouring solids. In rev-vdW-DF2's tests of this slab with Cl, CO and an adatom, a finer k-mesh than the energies' moved an energy of adsorption by up to 0.01 eV (0.8%), a wider cell (where the site was the same) by 0.008 eV (0.5%), and more held layers by 0.01 eV (0.7%), where the percentages are of those energies' mean size. By rev-vdW-DF2's static energies this ending would take up more Si even at the film's Si-poor limit, so a lone fragment here binds to a face that would probably be partly covered. The film is taken to be this form of the crystal, though it may grow in another, or be amorphous.", "method": "Plane-wave PAW DFT in our DFT code. rev-vdW-DF2 made the structures and vibrations, from starts that learned potentials proposed, and r²SCAN+rVV10, optB88-vdW and RPBE are single points on those structures. optB88-vdW is close kin to rev-vdW-DF2, so their agreement shows little, and RPBE has no dispersion, so it binds large fragments too weakly. A star marks what is adsorbed. Each fragment is alone in its cell on a clean face, where a film that grows is crowded and rough. Energies are electronic, with no zero-point energy unless they say so. The slab is Ti24Si48, with its lowest 36 atoms held, in a cell of 1.11 nm² by 22.5 Å, with a dipole correction. Its k-mesh is 2×2 shifted for structures and 3×3 shifted for energies, which are extrapolated from a Gaussian smearing of 0.2 eV. Each energy had a search for lower electronic states. rev-vdW-DF2's also tested for a magnet, and the other methods have spin only where it found one. Wavenumbers are with the slab held still, so by the reduced mass the stretch of a bond to one of its atoms is too low, by up to about half where that atom is much the lighter. Reactants and products are each at their lowest found, and apart, from runs that aren't among those timed here. Atoms count as bonded within 1.22 times the sum of their covalent radii plus 0.1 Å, and hollows of different stacking aren't told apart.", "search": "The learned potential PET-MAD began 18 scans and 40 guesses with the bonds half made, and refined the lowest, which it also tried at 24 other places. Another learned potential climbed from 32 copies of the lowest tops. DFT tried 1 of the lowest paths, and a lower one may exist. Moves between sites and conformers are taken to be faster than the step. One calculator jumped between all these structures, which is the likely cause of any warning on its trajectory's energy.", "known_errors": ["Against 15 barriers of small molecules on Ru, Rh, Ir and NiAl, derived from measurements (three are those of functionals that match molecular beams, one of them RPBE), the mean absolute error was 0.41 eV (46% of the mean size) in rev-vdW-DF2, 0.50 (55%) in r²SCAN+rVV10, 0.35 (39%) in optB88-vdW and 0.16 (18%) in RPBE. On average rev-vdW-DF2 put the 7 from the gas 0.56 eV (77%) too low, the 5 splittings on the surface 0.29 eV (31%) too low and the 3 recombinations 0.28 eV (22%) too high. In rev-vdW-DF2, 29 differences between them of over 0.2 eV (0.87 on average) were 58% off, and 86% had the right sign. So rev-vdW-DF2 missed our pass mark (0.2 eV and 25%, with differences under 50% off and 85% right in sign). RPBE met it. Trends between faces are barely tested. No measured case had a halogen, a precursor or a large ligand, or was on Mo or a silicide.", "A random 162 steps were searched again on PET-MAD alone, about three times as hard and from another seed. In rev-vdW-DF2 its top was over 0.1 eV lower (about 14% of a typical barrier) in 24, and that much higher in 11. Only 10 of the lower ones were converged saddles that lead to the products, and those were at most 0.5 eV lower.", "As a test of the program alone, VASP made r²SCAN+rVV10 single points on the same structures for 1099 steps of smaller fragments without spin. Its barriers differed from our DFT code's by a mean 0.004 eV (0.6% of their mean size), and by at most 0.03."], "outcome": "The top is a saddle that was converged on DFT's forces, with a negative curvature along its mode. DFT relaxations from its two sides gave the structures before and after it. Those could stop at 0.05 eV/Å, so either may be a shelf and no true minimum.", "top_above_the_reactants_eV": {"rev-vdW-DF2": 2.17, "r²SCAN+rVV10": 2.26, "optB88-vdW": 2.25, "RPBE": 2.35, "range": "0.18 eV, 8% of their mean size (0.09 eV without RPBE)"}, "reaction_energy_eV": {"rev-vdW-DF2": 1.76, "r²SCAN+rVV10": 1.84, "optB88-vdW": 1.79, "RPBE": 1.86, "range": "0.10 eV, 6% of their mean size (0.08 eV without RPBE)", "signs": "agree"}, "rates": {"about": "By transition-state theory, at kT/h over the highest in free energy of the top and the two sides, with no tunnelling, diffusion or count of equivalent paths. Where two fragments meet, a constant is per site, and is to be multiplied by both coverages. The adsorbate's atoms vibrate harmonically on a rigid slab, with imaginary modes and those under 50 cm⁻¹ raised to that, which understates the entropy of what is loosely bound.", "°C": [200, 300, 400], "forward": {"rev-vdW-DF2_zero_point_change_to_the_top_eV": -0.15, "rev-vdW-DF2_prefactor_over_the_top_at_300_°C_per_s": "3.0e+11", "log10_rate_constant_per_s": {"rev-vdW-DF2": [-10.0, -6.2, -3.6], "r²SCAN+rVV10": [-11.0, -7.0, -4.3], "optB88-vdW": [-10.8, -6.9, -4.2], "RPBE": [-11.9, -7.8, -5.0], "range": [1.9, 1.6, 1.4], "range_without_RPBE": [1.0, 0.8, 0.7]}}, "backward": {"rev-vdW-DF2_zero_point_change_to_the_top_eV": -0.03, "rev-vdW-DF2_prefactor_over_the_top_at_300_°C_per_s": "2.0e+12", "log10_rate_constant_per_s": {"rev-vdW-DF2": [8.2, 8.9, 9.4], "r²SCAN+rVV10": [8.1, 8.8, 9.4], "optB88-vdW": [7.8, 8.6, 9.1], "RPBE": [7.4, 8.2, 8.8], "range": [0.8, 0.7, 0.6], "range_without_RPBE": [0.4, 0.3, 0.3]}}}, "in_rev-vdW-DF2": {"apart": {"NH3*": "N to 1 Ti", "Br*": "Br to 1 Ti", "HBr*": "Br to 1 Ti", "NH2*": "N to 1 Si and 1 Ti"}, "along_the_path": {"before": {"eV_against_the_top_on_the_structures_mesh": -1.41, "parting_N1–H4_Å": 1.04, "forming_H4–Br5_Å": 2.45, "bonded": "N to 1 Si; Br to 1 Ti"}, "top": {"eV_against_the_top_on_the_structures_mesh": 0.0, "parting_N1–H4_Å": 1.98, "forming_H4–Br5_Å": 1.49, "bonded": "N to 1 Si and 1 Ti; Br to 1 Ti"}, "after": {"eV_against_the_top_on_the_structures_mesh": -0.08, "parting_N1–H4_Å": 3.41, "forming_H4–Br5_Å": 1.46, "bonded": "N to 1 Si and 1 Ti; Br to 1 Ti"}}, "at_the_top": {"bonds_to_the_slab_Å": {"N1–Si(s)": [1.86], "N1–Ti(s)": [2.44], "Br5–Ti(s)": [2.73]}, "own_bonds_Å": {"N1–H2": 1.02, "N1–H3": 1.02, "H4–Br5": 1.49}, "bader_charge_e": -0.74, "bader_charges_e": {"N1": -1.45, "H2": 0.37, "H3": 0.38, "H4": 0.2, "Br5": -0.24}, "work_function_eV": {"clean": 4.38, "with_it": 3.84}, "d_band_centre_of_the_bonded_atoms_when_clean_eV": 1.09, "largest_move_of_a_slab_atom_Å": 0.33, "wavenumbers_cm-1": "172i 32 73 109 192 384 441 476 584 665 739 1471 1928 3335 3441", "structure_Å": "N1 0.00 0.00 1.40; H2 -0.84 -0.11 1.97; H3 0.67 0.64 1.83; H4 1.29 -1.14 2.38; Br5 2.53 -1.93 2.66; Ti(s) -0.26 1.44 -0.56; Si(s) 0.40 -1.08 -0.06; Ti(s) 2.86 -2.07 -0.05"}}, "run_times": ["a search for a fragment's poses with the learned potential PET-MAD (76 atoms): 159 s on 16 vCPUs (Intel Xeon).", "a search for a step's saddles with the learned potential PET-MAD (77 atoms): 2,197 s on 16 vCPUs (Intel Xeon).", "rev-vdW-DF2 search for a saddle and its ends in our DFT code, with the learned potential PET-MAD choosing the steps (77 atoms): 674 s on 16 vCPUs (Intel Xeon).", "rev-vdW-DF2 relaxation of a slab in our DFT code (72 atoms): 31 s on 16 vCPUs (AMD EPYC).", "rev-vdW-DF2 single point on a slab in our DFT code, with a search for lower electronic states, 3 runs (72 to 77 atoms): 17 to 537 s each on 16 vCPUs (AMD EPYC, Intel Xeon).", "r²SCAN+rVV10 single point on a slab in our DFT code, with a search for lower electronic states, 2 runs (72 to 77 atoms): 97 to 112 s each on 16 vCPUs (AMD EPYC).", "optB88-vdW single point on a slab in our DFT code, with a search for lower electronic states, 2 runs (72 to 77 atoms): 27 to 41 s each on 16 vCPUs (AMD EPYC).", "RPBE single point on a slab in our DFT code, with a search for lower electronic states, 2 runs (72 to 77 atoms): 38 to 46 s each on 16 vCPUs (Intel Xeon).", "searches for saddles and their ends with a learned potential, and not DFT (77 atoms): 39 s on one shared H100.", "rev-vdW-DF2 force constants of an adsorbate by finite differences in our DFT code (77 atoms): 200 s on 16 vCPUs (AMD EPYC)."]}